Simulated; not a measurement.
{"material": "amorphous Sn₇₀Ga₃₀ oxide", "family": "amorphous oxide semiconductors", "design": {"base": "Sn", "second": "Ga", "second_percent": 30, "third": null, "third_percent": 0, "fourth": null, "fourth_percent": 0}, "nominal_atomic_percent": {"Ga": 10.53, "O": 64.91, "Sn": 24.56}, "method": "One cell of this glass, which learned potentials quenched from the melt and DFT then relaxed. One cell's values scatter about the glass's. Springs kept the hot anions from pairing. So fast a quench leaves more disorder than a real glass has, and the composition may really crystallise or unmix. VASP then calculated the cells in r²SCAN+rVV10 at one k-point, without spin. A cell counts as relaxed if no force is over 0.15 eV/Å. A learned potential proposes how the ions follow a strain or a field, and directions in which it slides are pinned. That can leave one cell's modulus a fifth too high. The moduli are Voigt's averages, an upper bound. Neighbours are counted within 1.32 times the cation's usual distance to its three nearest anions, and their means are over the cations. The mean bond length averages each kind of bond's median. The formation energy is from the elements' crystals and molecules, whose runs had their own cutoff and k-meshes, with no correction. The electrons' responses are plain r²SCAN's. ε∞ is from our DFT code, by perturbation theory on a 3×3×3 mesh, with the cells as VASP had relaxed them. The ions' part of κ is VASP's, with Born charges from a finite field at one k-point. The spectrum is VASP's, of independent electrons on a 3×3×3 mesh, with the empty bands raised by HSE06's shift. Tauc's line is fitted where α is 30,000 to 200,000 per cm, and no gap is given where it ends well below the cells' lowest transitions. The index is at 633 nm, from our DFT code's ε∞, with that spectrum's dispersion.", "check_against_measurements": {"summary": "Against measurements on dense films and bulk glasses of oxides and oxynitrides, this method's mean error, and its root-mean-square error in a change, were: density 1% low and 5% (45 cases); Young's modulus 18% low and 21% (29 cases); index 1% high and 3% (34 cases); dielectric constant κ 3% low and 37% (76 cases); Tauc gap 13% low and 23% (31 cases, and 1 with no value). Over amorphous materials of all sorts, they were 1% high and 2% for 50 bond lengths, and 1% high and 13% for 53 coordination numbers. No formation energy or thermal conductivity was compared. Those cases had ε∞ from VASP's finite field at one k-point, so the index and κ with our DFT code's ε∞ haven't been compared with measurements.", "properties": {"density": {"bar": "met", "least_change_taken_as_resolved": "12%"}, "Young's modulus": {"bar": "missed, with an error in a change of 21% (23% among films), against a bar of 11% and 64% for predicting no change", "least_change_taken_as_resolved": "26%"}, "refractive index": {"bar": "missed, with an error in a change of 4.1% among films, against a bar of 3.5% and 19% for predicting no change", "least_change_taken_as_resolved": "7%"}, "dielectric constant κ": {"bar": "missed, with an error in a change of 37% (45% among films), against a bar of 15% and 90% for predicting no change", "least_change_taken_as_resolved": "57%"}, "mean bond length": {"bar": "missed, with an error in a change of 2.7% among films, against a bar of 2% and 22% for predicting no change", "least_change_taken_as_resolved": "4%"}, "mean coordination number": {"bar": "missed, with an error in a change of 13% (15% among films), against a bar of 10% and 69% for predicting no change", "least_change_taken_as_resolved": "17%"}}}, "atoms_in_the_cell": {"Ga": 10, "O": 63, "Sn": 24}, "density_g_per_cm3": 6.204, "youngs_modulus_gpa": 125.324, "mean_coordination": 5.5, "mean_bond_length_angstrom": 2.032, "formation_energy_ev_per_atom": -1.801, "static_dielectric_constant": 12.605, "refractive_index": 2.068, "bulk_modulus_gpa": 119.061, "shear_modulus_gpa": 47.308, "electronic_dielectric_constant": 4.093, "hse06_gap_between_levels_at_gamma_ev": 2.614, "failures": [], "structure_from_the_learned_potential": {"cubic_cell_side_angstrom": 10.697, "positions_angstrom": {"Ga": [[4.178, 0.04, 7.617], [5.784, 8.809, 1.669], [4.541, 8.162, 4.243], [0.347, 5.437, 8.758], [5.508, 5.759, 5.601], [4.969, 5.943, 1.445], [1.928, 2.203, 1.42], [7.582, 3.103, 0.334], [7.674, 0.901, 4.782], [2.918, 4.396, 10.224]], "O": [[9.219, 2.166, 0.082], [3.933, 1.621, 6.682], [6.798, 3.043, 6.892], [9.6, 9.352, 7.086], [4.779, 7.432, 2.487], [1.16, 1.493, 10.596], [0.524, 5.528, 6.912], [4.187, 5.817, 10.413], [0.495, 2.738, 2.558], [3.207, 6.362, 7.825], [2.841, 3.919, 6.977], [8.032, 7.052, 2.664], [3.746, 1.755, 1.321], [7.091, 0.367, 6.505], [4.783, 4.33, 2.191], [3.912, 6.555, 5.069], [9.285, 0.294, 2.486], [4.714, 3.905, 5.401], [3.984, 1.891, 3.875], [10.202, 5.64, 1.189], [5.778, 5.394, 7.516], [8.496, 5.866, 6.373], [5.378, 9.735, 3.46], [9.6, 4.237, 8.804], [4.203, 3.137, 9.521], [7.148, 3.18, 9.263], [7.473, 4.514, 1.403], [9.342, 1.693, 7.795], [9.958, 4.727, 3.969], [7.741, 10.468, 9.441], [5.535, 1.01, 8.601], [1.339, 7.502, 5.6], [7.212, 8.147, 8.028], [1.626, 9.061, 8.158], [6.254, 7.496, 5.169], [1.246, 1.51, 5.294], [10.607, 8.7, 2.302], [3.359, 0.173, 9.296], [1.358, 3.915, 9.268], [7.538, 9.453, 1.525], [10.128, 10.135, 10.131], [6.676, 1.499, 0.654], [6.921, 1.954, 3.57], [1.447, 6.366, 9.999], [9.997, 7.149, 8.465], [4.606, 8.38, 9.248], [6.689, 4.96, 4.359], [0.162, 9.956, 4.664], [2.977, 9.187, 3.838], [1.535, 6.721, 2.577], [2.139, 4.093, 1.216], [9.236, 7.815, 0.105], [7.522, 5.853, 9.454], [0.977, 1.016, 8.07], [7.774, 9.723, 4.614], [1.904, 8.761, 0.159], [4.66, 10.106, 0.974], [9.528, 7.584, 4.631], [2.03, 4.433, 4.444], [1.797, 0.524, 2.472], [9.421, 1.39, 5.072], [6.305, 7.146, 0.526], [4.722, 9.427, 6.485]], "Sn": [[3.795, 0.144, 2.763], [4.765, 3.297, 7.547], [1.195, 8.375, 3.837], [8.21, 6.219, 0.76], [10.196, 7.287, 6.506], [5.771, 6.825, 9.158], [2.735, 7.738, 9.128], [8.765, 8.957, 3.098], [0.513, 7.398, 0.827], [8.438, 5.848, 4.274], [0.807, 4.758, 2.735], [8.498, 0.318, 0.592], [7.829, 4.611, 7.865], [4.786, 1.129, 10.472], [2.813, 2.716, 5.323], [8.956, 8.828, 9.008], [0.146, 1.055, 3.58], [1.417, 10.409, 9.65], [6.678, 9.086, 6.302], [10.639, 2.463, 9.244], [2.367, 5.74, 6.11], [10.543, 0.425, 6.507], [5.567, 3.321, 3.643], [7.419, 1.432, 8.173]]}}, "structure_relaxed_by_dft": {"cubic_cell_side_angstrom": 10.682, "positions_angstrom": {"Ga": [[4.173, 0.004, 7.592], [5.774, 8.801, 1.673], [4.547, 8.175, 4.269], [0.351, 5.426, 8.744], [5.508, 5.746, 5.6], [4.968, 5.943, 1.453], [1.916, 2.206, 1.418], [7.556, 3.102, 0.342], [7.643, 0.905, 4.765], [2.914, 4.397, 10.21]], "O": [[9.196, 2.162, 0.07], [3.929, 1.6, 6.667], [6.789, 3.027, 6.874], [9.569, 9.342, 7.073], [4.771, 7.423, 2.51], [1.152, 1.488, 10.578], [0.526, 5.513, 6.892], [4.19, 5.82, 10.392], [0.463, 2.747, 2.548], [3.195, 6.344, 7.825], [2.836, 3.909, 6.974], [8.02, 7.045, 2.655], [3.746, 1.763, 1.32], [7.067, 0.365, 6.494], [4.772, 4.314, 2.167], [3.914, 6.557, 5.075], [9.275, 0.301, 2.481], [4.708, 3.901, 5.396], [3.974, 1.89, 3.872], [10.191, 5.628, 1.189], [5.768, 5.382, 7.516], [8.486, 5.857, 6.372], [5.387, 9.746, 3.458], [9.585, 4.221, 8.786], [4.198, 3.126, 9.512], [7.119, 3.178, 9.249], [7.457, 4.515, 1.421], [9.328, 1.666, 7.797], [9.954, 4.753, 3.979], [7.725, 10.448, 9.428], [5.521, 0.991, 8.586], [1.345, 7.501, 5.601], [7.199, 8.13, 8.027], [1.624, 9.034, 8.135], [6.288, 7.469, 5.162], [1.228, 1.532, 5.291], [10.599, 8.694, 2.303], [3.35, 0.162, 9.279], [1.362, 3.896, 9.244], [7.533, 9.439, 1.513], [10.115, 10.121, 10.108], [6.66, 1.483, 0.648], [6.901, 1.951, 3.531], [1.454, 6.347, 10.002], [9.994, 7.138, 8.462], [4.608, 8.381, 9.209], [6.687, 4.937, 4.351], [0.167, 9.953, 4.668], [2.975, 9.196, 3.839], [1.539, 6.719, 2.584], [2.137, 4.1, 1.22], [9.232, 7.81, 0.109], [7.521, 5.846, 9.448], [0.983, 1.011, 8.043], [7.777, 9.709, 4.603], [1.901, 8.755, 0.16], [4.632, 10.083, 0.965], [9.517, 7.582, 4.629], [2.032, 4.426, 4.433], [1.79, 0.531, 2.475], [9.391, 1.408, 5.068], [6.297, 7.149, 0.525], [4.729, 9.381, 6.437]], "Sn": [[3.789, 0.152, 2.761], [4.755, 3.277, 7.544], [1.201, 8.374, 3.84], [8.204, 6.212, 0.759], [10.189, 7.278, 6.5], [5.764, 6.814, 9.148], [2.737, 7.726, 9.128], [8.757, 8.946, 3.084], [0.519, 7.389, 0.834], [8.418, 5.855, 4.273], [0.809, 4.758, 2.735], [8.485, 0.319, 0.592], [7.816, 4.602, 7.853], [4.771, 1.119, 10.455], [2.807, 2.709, 5.321], [8.943, 8.813, 8.999], [0.136, 1.069, 3.577], [1.412, 10.392, 9.627], [6.701, 9.064, 6.29], [10.625, 2.455, 9.228], [2.371, 5.731, 6.098], [10.517, 0.428, 6.491], [5.55, 3.322, 3.632], [7.404, 1.425, 8.165]]}}, "run_times": ["r²SCAN response to a field in our DFT code, 4 runs (97 atoms): 25 to 31 s each on one H100."]}